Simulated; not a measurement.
{"formula": "La2Zn5Si", "space_group": "Cmcm", "property": "Bader charges", "method": {"name": "r²SCAN, with Bader's analysis of the density", "program": "our DFT code", "known_error": "In our tests on over 100 crystals, our DFT code's and VASP's mean charges of an element differed by 0.01 e in the median, and by about 0.3 e at most, in perchlorates, where our DFT code's match a calculation with all the electrons."}, "notes": ["Sites are numbered by element in the order of the structure's list, and are given only where an element's atoms differ by 0.05 e or more.", "A Bader charge is not an oxidation state: in a salt it's usually smaller, and in an alloy it also counts how the atoms share the space.", "Our own script averages the atoms' charges, and gives any maximum of the density on a bond between two like atoms of a non-metal or metalloid to those atoms.", "Electrons between the atoms, as in an electride, count as an atom's unless the density has a maximum there."], "structure": {"cell": {"a": 4.499, "b": 16.234, "c": 8.849}, "sites": [["La", "4a", 0, 0, 0], ["La", "4c", 0, 0.2071, 0.25], ["Zn", "4c", 0, 0.4074, 0.25], ["Zn", "8f", 0, 0.1843, 0.6075], ["Zn", "8f", 0, 0.3497, 0.5201], ["Si", "4c", 0, 0.5597, 0.25]], "relaxed_in": "r²SCAN", "starting_structure": "a calculated one from the Alexandria database"}, "values": {"mean_charges_e": {"La": 1.45, "Zn": -0.35, "Si": -1.13}, "charges_of_unlike_sites_e": {"La1": 1.49, "La2": 1.4, "Zn1": -0.18, "Zn2": -0.43, "Zn3": -0.36}, "mean_basin_volumes_Å3": {"La": 22.6, "Zn": 18.0, "Si": 26.4}}, "ground_state": {"method": "r²SCAN", "program": "our DFT code", "energy_above_hull_meV_per_atom": 3, "magnetic_order": "none"}, "run_times": {"this_property": ["Our DFT code, r²SCAN single point with Bader charges (16 atoms, 270 k-points): 24 s on 16 vCPUs (AMD EPYC)."]}}